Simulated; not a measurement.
{"formula": "Ba2MgZn3In4", "space_group": "P-4m2", "property": "electric field gradients and quadrupole couplings", "method": {"name": "r²SCAN", "program": "dft", "known_error": "In our tests on 74 crystals, 83 quadrupole couplings of various elements lay typically 10% from the measured ones, and within 25% four times in five, though small ones can be far off."}, "notes": ["The gradients are for atoms at rest. Vzz is the tensor's principal value of largest size. A coupling is the size of eQVzz/h, for the isotope's tabulated quadrupole moment Q (Stone, IAEA, INDC(NDS)-0833, 2021). A site's number counts its element's sites in the structure's order.", "Spin–orbit coupling is left out, which can move the gradients at and beside In. In our tests it moved some heavy elements' by next to nothing, and Bi's in Bi₂Se₃ by over half."], "caution": "Some of these results are doubtful; see the notes after them.", "structure": {"cell": {"a": 4.733, "c": 11.792}, "sites": [["Ba", "2g", 0, 0.5, 0.2534], ["Mg", "1a", 0, 0, 0], ["Zn", "1b", 0.5, 0.5, 0], ["Zn", "2g", 0, 0.5, 0.6328], ["In", "1c", 0.5, 0.5, 0.5], ["In", "1d", 0, 0, 0.5], ["In", "2g", 0, 0.5, 0.8644]], "relaxed_in": "r²SCAN", "starting_structure": "a calculated one from the Alexandria database"}, "values": {"sites": {"Ba": {"Vzz_1e21_V_per_m2": 4.5, "asymmetry": 0.33, "isotope": "137Ba", "quadrupole_coupling_size_MHz": 25.7, "highest_NQR_line_MHz": 13.1}, "Mg": {"Vzz_1e21_V_per_m2": -0.73, "asymmetry": 0.0, "isotope": "25Mg", "quadrupole_coupling_size_MHz": 3.52, "highest_NQR_line_MHz": 1.06}, "Zn1": {"Vzz_1e21_V_per_m2": -0.69, "asymmetry": 0.0, "isotope": "67Zn", "quadrupole_coupling_size_MHz": 2.03, "highest_NQR_line_MHz": 0.61}, "Zn2": {"Vzz_1e21_V_per_m2": -0.31, "asymmetry": 0.6, "isotope": "67Zn", "quadrupole_coupling_size_MHz": 0.929, "highest_NQR_line_MHz": 0.263}, "In1": {"Vzz_1e21_V_per_m2": -8.16, "asymmetry": 0.0, "Vzz_axis": "along c", "isotope": "115In", "quadrupole_coupling_size_MHz": 152, "highest_NQR_line_MHz": 25.4}, "In2": {"Vzz_1e21_V_per_m2": -8.0, "asymmetry": 0.0, "Vzz_axis": "along c", "isotope": "115In", "quadrupole_coupling_size_MHz": 149, "highest_NQR_line_MHz": 24.9}, "In3": {"Vzz_1e21_V_per_m2": -2.95, "asymmetry": 0.15, "Vzz_axis": "at right angles to c", "isotope": "115In", "quadrupole_coupling_size_MHz": 55.0, "highest_NQR_line_MHz": 9.16}}}, "ground_state": {"method": "r²SCAN", "program": "dft", "energy_above_hull_meV_per_atom": 62, "magnetic_order": "none"}, "notes_on_the_results": {"notes": ["By Löwdin's projections, In1's p orbital along the axis of Vzz holds 0.95 electrons, and the two across it 0.75 each on average; In2's p orbital along the axis of Vzz holds 0.95 electrons, and the two across it 0.75 each on average; In3's p orbital along the axis of Vzz holds 1.00 electrons, and the two across it 0.98 each on average. These counts move charge from anions to cations, so they compare only between sites with like neighbours, and to about 0.03 electron. In our tests such counts followed large changes of a gradient, but not always those of about 10%.", "At Ba, Mg, Zn1 and Zn2, a coarser mesh of k-points may change the gradient by up to a quarter, or by 0.04 × 10²¹ V/m² where it is small."]}, "run_times": {"this_property": ["r²SCAN single point with electric field gradients, 2 runs (10 atoms): 14 s (726 k-points) and 27 s (1,440 k-points) on 16 vCPUs (AMD EPYC).", "r²SCAN single point (10 atoms, 384 k-points): 45 s on 4 vCPUs (AMD EPYC).", "Together these used 14 vCPU-minutes."]}}